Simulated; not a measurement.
{"formula": "KTlCoI4", "space_group": "P2_1/m", "property": "magnetic ground state among collinear orders", "method": {"name": "r²SCAN+U+rVV10 (U = 2.3 eV on Co)", "program": "dft", "known_error": "On oxides and halides with a U in our tests, it told rightly whether a magnet has a net moment or is an antiferromagnet in 158 of 184, missed measured ordered moments by 0.3 μB on average, and gave an order to 10 of 11 that really have none. Its competing phases and elements may have used any of our builds. Put on one zero, their energies agreed within 0.13 meV per atom in nine of ten, but about one magnetic run in fifty ended in another state."}, "notes": ["The moments are spins alone, and a site's is that within a sphere whose radius is about 0.4 of its atom's shortest bond.", "A label such as I1 counts that element's sites, in the structure's order.", "The values with spin–orbit coupling rest on a further run, with no atom moved and the spins started along c. All the others leave it out.", "In our tests on five chlorides and bromides, the gap in r²SCAN with a U was up to 1.5 eV too narrow.", "With spin–orbit coupling a gap in r²SCAN+U+rVV10 is usually too narrow, so it needn't be nearer the real one than the gap without."], "caution": "Some of these results are doubtful; see the notes after them.", "structure": {"cell": {"a": 7.788, "b": 7.909, "c": 9.347, "beta": 107.82}, "sites": [["K", "2e", 0.2319, 0.25, 0.0572], ["Tl", "2e", 0.2541, 0.25, 0.5654], ["Co", "2e", 0.7803, 0.25, 0.2008], ["I", "2e", 0.5896, 0.25, 0.386], ["I", "2e", 0.5981, 0.25, 0.9154], ["I", "4f", -0.0041, 0.4956, 0.7396]], "relaxed_in": "r²SCAN+U+rVV10 (U = 2.3 eV on Co)", "starting_structure": "a calculated one from the Alexandria database"}, "values": {"magnetic_order": "antiferromagnetic", "kind_of_order_is_decided_in_this_method": true, "net_moment_μB_per_formula_unit": 0.0, "site_moments_μB": {"Co": [2.58, -2.58], "I1": [0.03, -0.03], "I2": [0.03, -0.03], "I3": [0.04, -0.04]}, "with_spin_orbit": {"sizes_of_spin_moments_μB": {"Co": 2.57}}, "without_it_on_the_same_k_points": {"sizes_of_spin_moments_μB": {"Co": 2.58}}, "list_of_orders": [{"order": "the ground state's order (spins opposed in half of the Co–Co pairs at 6.23 Å, half at 6.85 Å and half at 7.02 Å)", "energy_meV_per_magnetic_atom": -2.3}, {"order": "spins opposed in all of the Co–Co pairs at 6.23 Å, all at 6.85 Å and all at 7.02 Å", "energy_meV_per_magnetic_atom": -1.5}, {"order": "spins opposed in none of the Co–Co pairs at 6.23 Å, all at 6.85 Å and all at 7.02 Å", "energy_meV_per_magnetic_atom": -0.9}, {"order": "spins opposed in all of the Co–Co pairs at 6.23 Å, all at 6.85 Å and none at 7.02 Å", "energy_meV_per_magnetic_atom": -0.9}, {"order": "parallel spins", "energy_meV_per_magnetic_atom": 0}]}, "ground_state": {"method": "r²SCAN+U+rVV10", "program": "dft", "energy_above_hull_meV_per_atom": 4}, "notes_on_the_results": {"notes": ["By their coarse meshes of k-points, the list's energies can be several meV off.", "Spins are opposed in half of the Co–Co pairs at 6.23 Å and in half at 6.85 Å. The spins form alternating (110) layers, 5.4 Å apart. With its spins parallel, the net moment is 3.00 μB per formula unit, which counts the spin outside the spheres too.", "This is the lowest state found from ten collinear starts. The list's distances and energies, per Co, are from rougher runs with fewer k-points, on the structure relaxed from parallel spins. With the full k-points, and relaxed only where that promised a gain, this state lies 2.3 meV per Co below parallel spins. Relaxing this order promised next to no gain, so its structure is the one to which the parallel start relaxed. The list leaves out further states, from −0.9 up.", "The electrons with a U may settle in several states, and this is the lowest that a search found in this cell.", "The ground state's band edges weren't searched for again with spin–orbit coupling, so its gap with that may be too wide."]}}